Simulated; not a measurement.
{"formula": "CdSiP2", "space_group": "I-42d", "property": "relaxed structure and ground state", "method": {"name": "vdW-DF-cx", "program": "VASP 6.6.1", "in_general": "The crystal is relaxed with density functional theory in VASP, a plane-wave PAW code, using vdW-DF-cx, a nonlocal van der Waals functional, with spin. DFT starts from a learned potential's guess (PET-MAD or PET-OMat) where that lies near the starting structure, and from the starting structure too where the guess goes far. A few collinear magnetic orders are tried wherever a moment survives, and the relaxation keeps the starting symmetry unless such an order lowers it. All this is at 0 K, for perfectly ordered crystals, without zero-point energy, spin–orbit coupling or a Hubbard U. VASP gives the energies, forces and stresses, and our own optimiser moves the atoms and the cell, with the stress corrected for the finite cutoff."}, "values": {"volume_Å3_per_atom": 21.06, "density_g_per_cm3": 3.99, "formation_energy_eV_per_atom": -0.194, "band_gap_eV": 1.3, "least_direct_gap_eV": 1.3, "magnetic_order": "none"}, "structure": {"cell": {"a": 5.666, "c": 10.498}, "sites": [["Cd", "4a", 0, 0, 0], ["Si", "4b", 0, 0, 0.5], ["P", "8d", 0.2931, 0.25, 0.125]], "relaxed_in": "vdW-DF-cx", "starting_structure": "a calculated one from the Open Quantum Materials Database", "before_relaxation": {"space_group": "I-42d", "cell": {"a": 5.714, "c": 10.494}, "sites": [["Cd", "4a", 0, 0, 0], ["Si", "4b", 0, 0, 0.5], ["P", "8d", 0.296, 0.25, 0.125]]}}, "notes_on_the_results": {"notes": ["Relaxed CdSiP₂: space group I-42d, 8 atoms in the primitive cell, 21.06 Å³ per atom, 3.99 g/cm³", "Neighbours: Cd has 4 P at 2.55 Å [CdP₄ tetrahedron, angles 105 to 118°]. Si has 4 P at 2.26 Å [SiP₄ tetrahedron]. P has 2 Si at 2.26 Å (117° apart) and 2 Cd at 2.55 Å. The shortest Cd–Cd distance is 3.86 Å, Cd–Si 3.86 Å and Si–Si 3.86 Å.", "Formation energy: −0.194 eV per atom, from hcp Cd (space group P6_3/mmc), Si (space group Fd-3m) and black P (space group Cmce; measured enthalpies start from red P or else from white P, which lies higher).", "Magnetism: no moments survive from a start with parallel spins.", "Band gap (vdW-DF-cx): 1.30 eV, direct, at Γ."]}, "run_times": {"this_calculation": ["VASP, vdW-DF-cx single point, 2 runs (8 atoms): 25 s (32 k-points, spin-polarised, light settings) and 42 s (147 k-points) on 16 vCPUs (Intel Xeon).", "The learned potential PET-OMat, finite-difference Hessian to precondition DFT's relaxation (8 atoms): 8 s on 4 vCPUs (AMD EPYC).", "VASP, vdW-DF-cx relaxation (8 atoms, 32 k-points, 3 steps): 71 s on 16 vCPUs (Intel Xeon).", "VASP, vdW-DF-cx single point with band energies (8 atoms, 75 k-points, bands at 53 k-points): 50 s on 16 vCPUs (Intel Xeon).", "Together these used 51 vCPU-minutes."]}}